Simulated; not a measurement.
{"formula": "Ti8S3", "space_group": "C2/m", "property": "orbital make-up of the electronic states", "method": {"name": "r²SCAN, with Löwdin's projections of the states", "program": "our DFT code", "known_error": "In our tests on 61 crystals, our DFT code and VASP agreed within 0.05 eV on a centre and 1 point on a share nine times in ten, but another choice of orbitals often changes a share by 10 to 60% of itself, and typically moves a centre by 0.1 eV, or by 0.3 for an early metal's d and 0.7 for a metal's p."}, "notes": ["Our DFT code projects the states on free atoms' orbitals, made orthogonal by Löwdin's method, and our own script averages over energy, so counts and shares are approximate.", "A shell's centre is the mean energy of the middle 80% of its filled states, over all its element's atoms, and its marks are the means around their 10% and 90% points. Its count includes its share of the bonds, so a formally empty shell has one too.", "Energies are from the Fermi level, and states are counted down to −17 eV. A shell may have gaps between its marks, so its centre is a mean and needn't be a level. Weight in a distant band can pull a mark far out, and the centre too.", "Densities of states are of both spins, and are converged to about 5%, except beside narrow peaks and in dips. Those at the Fermi level are averaged over about 0.1 eV, so beside a steep edge they take in its tail.", "The rest of the states lies in shells that aren't named, such as most elements' outer s, or in no orbital, as between the atoms. Most metals' empty p shells aren't projected on, so their neighbours' counts and shares take in part of that weight.", "The remaining notes are on the crystal's structure and ground state.", "r²SCAN can give a metal moments that are too large, or that the real one lacks, and can choose the wrong order."], "caution": "The crystal's structure or ground state is in some doubt; see the notes after the results.", "values": {"filled_shells": {"Ti 3d": {"electrons_per_atom": 3.0, "centre_eV": -1.5, "lower_mark_eV": -5.5, "upper_mark_eV": -0.3}, "S 3p": {"electrons_per_atom": 4.6, "centre_eV": -6.03, "lower_mark_eV": -7.3, "upper_mark_eV": -4.2}}, "states_at_the_fermi_level_per_eV_per_atom": 0.74, "mean_states_per_eV_per_atom_in_ranges_from_the_fermi_level": {"−1.5 to 0 eV": 1.03, "−0.3 to 0 eV": 0.89, "0 to 0.3 eV": 0.7, "0 to 1.5 eV": 0.79}, "shares_at_the_fermi_level_percent": {"Ti 3d": 91, "S 3p": 2, "the rest": 7}, "states_at_the_fermi_level_per_eV_per_atom_of_its_element": {"Ti 3d": 0.93, "S 3p": 0.041}}, "structure": {"cell": {"a": 24.968, "b": 3.317, "c": 19.182, "beta": 122.84}, "sites": [["Ti", "4i", 0.0092, 0, 0.4119], ["Ti", "4i", 0.0111, 0, 0.9256], ["Ti", "4i", 0.0602, 0, 0.7807], ["Ti", "4i", 0.1527, 0, 0.7017], ["Ti", "4i", 0.1632, 0, 0.3445], ["Ti", "4i", 0.2001, 0, 0.9684], ["Ti", "4i", 0.2345, 0, 0.5405], ["Ti", "4i", 0.2821, 0, 0.8929], ["Ti", "4i", 0.2957, 0, 0.3726], ["Ti", "4i", 0.3042, 0, 0.75], ["Ti", "4i", 0.3291, 0, 0.1618], ["Ti", "4i", 0.3781, 0, 0.5689], ["Ti", "4i", 0.4051, 0, 0.0851], ["Ti", "4i", 0.4213, 0, 0.9288], ["Ti", "4i", 0.4315, 0, 0.4444], ["Ti", "4i", 0.4496, 0, 0.7777], ["S", "4i", 0.0541, 0, 0.3231], ["S", "4i", 0.107, 0, 0.1847], ["S", "4i", 0.1289, 0, 0.5324], ["S", "4i", 0.1302, 0, 0.0284], ["S", "4i", 0.257, 0, 0.2206], ["S", "4i", 0.4277, 0, 0.3092]], "relaxed_in": "r²SCAN", "starting_structure": "a measured one from the Crystallography Open Database"}, "ground_state": {"method": "r²SCAN", "program": "our DFT code", "energy_above_hull_meV_per_atom": 10, "magnetic_order": "ferrimagnetic", "kind_of_order_is_decided_in_this_method": false}, "notes_on_the_results": {"notes": ["Within 1.5 eV of the Fermi level the density of states, per eV and atom and averaged over about 0.1 eV, is highest (1.23) at −1.35 eV. Within 1.5 eV of the Fermi level it is lowest (0.68) at +0.75 eV.", "The remaining notes are on the crystal's structure and ground state.", "The magnetic order is undecided, since the lowest states are too close to rank with confidence."]}, "run_times": {"this_property": ["Our DFT code, r²SCAN single point with density of states (44 atoms, 11×11×11 k-mesh, 20×20×20 k-mesh for the density of states, spin-polarised): 77 min on 32 vCPUs (AMD EPYC)."]}}